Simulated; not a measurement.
{"formula": "NaPdNp2Se4", "space_group": "Cmcm", "property": "orbital make-up of the electronic states", "method": {"name": "r²SCAN, with Löwdin's projections of the states", "program": "our DFT code", "known_error": "In our tests on 61 crystals, our DFT code and VASP agreed within 0.05 eV on a centre and 1 point on a share nine times in ten, but another choice of orbitals often changes a share by 10 to 60% of itself, and typically moves a centre by 0.1 eV, or by 0.3 for an early metal's d and 0.7 for a metal's p."}, "notes": ["Our DFT code projects the states on free atoms' orbitals, made orthogonal by Löwdin's method, and our own script averages over energy, so counts and shares are approximate.", "A shell's centre is the mean energy of the middle 80% of its filled states, over all its element's atoms, and its marks are the means around their 10% and 90% points. Its count includes its share of the bonds, so a formally empty shell has one too.", "Energies are from the Fermi level, and states are counted down to −12 eV, or −17 for Np 6d and Se 4p. A shell may have gaps between its marks, so its centre is a mean and needn't be a level. Weight in a distant band can pull a mark far out, and the centre too.", "In reality the 5f states of Np are much changed by spin–orbit coupling and by correlation, which are left out, so their figures are only a rough guide.", "Densities of states are of both spins, and are converged to about 5%, except beside narrow peaks and in dips. Those at the Fermi level are averaged over about 0.1 eV, so beside a steep edge they take in its tail.", "The rest of the states lies in shells that aren't named, such as most elements' outer s, or in no orbital, as between the atoms. Most metals' empty p shells aren't projected on, so their neighbours' counts and shares take in part of that weight.", "The d shell of Np is wide enough to take in part of the neighbours' states, so its weight in the filled states and at the Fermi level can be too high.", "These states are calculated without spin–orbit coupling, which would split Se 4p.", "The remaining notes are on the crystal's structure and ground state.", "A partly filled 5f shell has several states in r²SCAN, and a calculation can end in one that is up to 0.1 eV per atom above the lowest, with another gap and another ranking of the magnetic orders. In our tests, r²SCAN's volumes for metals with moments on uranium, plutonium or americium ran from 6% too small to 15% too large.", "The ground state's moments on neptunium are the spins alone, without the orbital moments that spin–orbit coupling brings. The real moments on neptunium, and their order, may be quite different, and in many such metals they vanish.", "DFT can miss strong correlation in the 5f bands of neptunium, so the real states at the Fermi level may be quite different.", "r²SCAN can give a metal moments that are too large, or that the real one lacks, and can choose the wrong order."], "values": {"filled_shells": {"Pd 4d": {"electrons_per_atom": 9.2, "centre_eV": -2.41, "lower_mark_eV": -4.3, "upper_mark_eV": -0.8}, "Np 6d": {"electrons_per_atom": 2.1, "centre_eV": null, "lower_mark_eV": null, "upper_mark_eV": -1.0}, "Np 5f": {"electrons_per_atom": 4.1, "centre_eV": -0.84, "lower_mark_eV": -2.1, "upper_mark_eV": -0.4}, "Se 4p": {"electrons_per_atom": 4.5, "centre_eV": -3.09, "lower_mark_eV": -4.6, "upper_mark_eV": -1.2}}, "states_at_the_fermi_level_per_eV_per_atom": 0.43, "mean_states_per_eV_per_atom_in_ranges_from_the_fermi_level": {"−1.5 to 0 eV": 1.07, "−0.3 to 0 eV": 0.5, "0 to 0.3 eV": 0.31, "0 to 1.5 eV": 0.52}, "shares_at_the_fermi_level_percent": {"Np 5f": 38, "Se 4p": 30, "Pd 4d": 20, "Np 6d": 8, "the rest": 3}, "states_at_the_fermi_level_per_eV_per_atom_of_its_element": {"Pd 4d": 0.7, "Np 6d": 0.14, "Np 5f": 0.65, "Se 4p": 0.26}}, "structure": {"cell": {"a": 4.125, "b": 13.808, "c": 14.428}, "sites": [["Na", "4c", 0, 0.1215, 0.25], ["Pd", "4c", 0, 0.8474, 0.25], ["Np", "8f", 0, 0.3656, 0.0705], ["Se", "4a", 0, 0, 0], ["Se", "4c", 0, 0.4551, 0.25], ["Se", "8f", 0, 0.2743, 0.6135]], "relaxed_in": "r²SCAN", "starting_structure": "a calculated one from the Alexandria database"}, "ground_state": {"method": "r²SCAN", "program": "our DFT code", "energy_above_hull_meV_per_atom": 53, "magnetic_order": "ferromagnetic"}, "notes_on_the_results": {"notes": ["Part of Np 6d lies far down, among the s bands, which pull its lower mark down to −12.3 eV, and can pull its centre too, which comes out at −3.98 eV, so neither is given as a value.", "Within 1.5 eV of the Fermi level the density of states, per eV and atom and averaged over about 0.1 eV, is highest (2.43) at −0.75 eV. It stays above half of that from −0.97 to −0.53 eV. Within 1.5 eV of the Fermi level it is lowest (0.064) at +0.60 eV."]}, "run_times": {"this_property": ["Our DFT code, r²SCAN single point with density of states (16 atoms, 243 k-points, 1,445-point k-mesh for the density of states, spin-polarised): 17 min on 32 vCPUs (Intel Xeon)."]}}